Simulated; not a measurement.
{"formula": "Pb2SnAt6", "space_group": "C2/m", "property": "relaxed structure and formation energy", "method": {"name": "r²SCAN+rVV10", "program": "dft", "known_error": "On layered crystals in our tests, it missed measured formation enthalpies by 0.08 eV per atom and volumes by 1.9% on average."}, "notes": ["A learned potential took the relaxation's first steps, and DFT finished it. No distortion of lower symmetry was looked for, except any that an order of spins or orbitals brings, so the crystal may be unstable against one.", "The values with spin–orbit coupling rest on a further run, with no atom moved. All the others leave it out. In our tests on four compounds of Pb, formation energies lay 0.12 eV per atom below measured enthalpies on average without the coupling, and 0.03 below with it.", "The hull is built from a list of measured and predicted phases of these elements, in the same method. Most of those were relaxed by a learned potential and then loosely by DFT, which in a few left the potential's cell as it was.", "A label such as At1 counts that element's sites, in the structure's order.", "Our list of phases has no other structure of this formula, so none was compared.", "Nearly all the compounds of At from which the hull is built are copies of like elements' compounds, so a missing competing phase is likelier than usual.", "Spin–orbit coupling, left out unless a result names it, is strong in At. In our r²SCAN tests it raised four astatides' formation energies by 0.2 eV per At atom, lowered KAtF₄'s by as much, and narrowed the astatides' gaps by up to 0.9 eV.", "Astatine has no stable isotope, so this crystal is radioactive.", "Its two gaps alone don't show whether spin–orbit coupling has inverted the bands.", "Without spin–orbit coupling, the gap in r²SCAN+rVV10 of a compound of Pb, Bi or Po can be far wider than the real one, as it is in PbTe and Bi₂Te₃.", "With spin–orbit coupling a gap in r²SCAN+rVV10 is usually too narrow, unless the bands are inverted, so it needn't be nearer the real one than the gap without."], "structure": {"cell": {"a": 16.495, "b": 4.588, "c": 10.75, "beta": 103.6}, "sites": [["Pb", "4i", 0.3339, 0, 0.6678], ["Sn", "2a", 0, 0, 0], ["At", "4i", 0.0189, 0, 0.3095], ["At", "4i", 0.3134, 0, 0.3537], ["At", "4i", 0.3561, 0, 0.9817]], "relaxed_in": "r²SCAN+rVV10", "before_relaxation": {"source": "a guess, made by putting other elements into another crystal's structure, with its cell estimated from like compounds, by learned potentials and a fit to DFT's volumes", "space_group": "C2/m", "cell": {"a": 17.274, "b": 4.577, "c": 11.043, "beta": 106.49}, "sites": [["Pb", "4i", 0.3361, 0, 0.672], ["Sn", "2a", 0, 0, 0], ["At", "4i", 0.0178, 0, 0.3115], ["At", "4i", 0.3113, 0, 0.3545], ["At", "4i", 0.3543, 0, 0.9814]]}}, "values": {"formation_energy_eV_per_atom": -0.504, "energy_above_hull_meV_per_atom": 0, "band_gap_eV": 1.56, "gap_is_direct": true, "least_direct_gap_eV": 1.56, "density_g_per_cm3": 7.53, "volume_Å3_per_atom": 43.93, "magnetic_order": "none", "formation_energy_with_spin_orbit_eV_per_atom": -0.375, "band_gap_with_spin_orbit_eV": 0.6, "least_direct_gap_with_spin_orbit_eV": 0.6, "dimensions_of_bonding": 2, "is_polar": false, "nearest_neighbours_Å": {"Sn–At": 3.27, "Pb–At": 3.31}, "neighbours": {"Pb": "6 At at 3.31 Å [PbAt₆ octahedron]", "Sn": "6 At at 3.27 Å [SnAt₆ octahedron]", "At1": "1 Sn at 3.27 Å and 2 Pb at 3.31 Å", "At2": "3 Pb at 3.31 Å", "At3": "2 Sn at 3.27 Å and 1 Pb at 3.31 Å"}, "lowest_mixture_of_other_formulas": [{"formula": "PbAt2", "space_group": "R-3m", "share_of_atoms": 0.667, "formation_energy_eV_per_atom": -0.57, "structure_is_by_analogy": true}, {"formula": "SnAt2", "space_group": "R-3m", "share_of_atoms": 0.333, "formation_energy_eV_per_atom": -0.375, "structure_is_by_analogy": true}], "energy_above_that_mixture_meV_per_atom": 0}, "notes_on_the_results": {"notes": ["The strongest bonds, judged by their lengths, form layers, and the shortest contact between those is At–At at 4.21 Å.", "The formation energy is relative to fcc Pb, grey Sn and solid At₂ (a calculated form, as the solid has never been made).", "The relaxed crystal is itself among the listed phases, one built by analogy with a form of Pb₂SnI₆.", "No moments survive from a start with parallel spins.", "The band gap is direct, at the zone-boundary point k = (1, 0, −0.5). Here k is in the reciprocal axes of the conventional cell."]}, "run_times": {"relaxation_and_ground_state": ["The learned potential PET-MAD, first guess at the structure, which DFT may not use (9 atoms): 9 s on 4 vCPUs (Intel Xeon).", "r²SCAN+rVV10 single point, 2 runs (9 atoms, 25 k-points): 40 s and 2.1 min (spin-polarised) on 4 vCPUs (Intel Xeon).", "r²SCAN+rVV10 relaxation, unconverged (9 atoms, 25 k-points, 30 steps): 5.8 min on 16 vCPUs (Intel Xeon).", "r²SCAN+rVV10 relaxation, 2 runs (9 atoms, 2 steps): 10 s (30 k-points) and 46 s (120 k-points) on 16 vCPUs.", "r²SCAN+rVV10 single point with band energies (9 atoms, 30 k-points, bands at 63 k-points): 9 s on 16 vCPUs (AMD EPYC).", "r²SCAN+rVV10 single point with band energies (9 atoms, 30 k-points, bands at 17 k-points): 71 s on 4 vCPUs (Intel Xeon).", "r²SCAN+rVV10+SOC single point with band energies, 2 runs (9 atoms, 25 k-points): 1.9 min (bands at 10 k-points) and 12 min (with a search for the band edges over many further k-points) on 16 vCPUs (Intel Xeon).", "Together these used 5.9 vCPU-hours."]}}